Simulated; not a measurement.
{"formula": "Zn3MnO4", "space_group": "Pmn2_1", "property": "orbital make-up of the electronic states", "method": {"name": "r²SCAN+U (U = 1.7 eV on Mn), with Löwdin's projections of the states", "program": "our DFT code", "known_error": "In our tests on eleven compounds of Cr to Ni, VASP's U, which acts on other orbitals than our DFT code's, gave the d states 1 to 9 points more of the valence edge, in one made the lowest empty state another band's, and moved the d states' centre up by up to 0.4 eV and the anion's p down by up to 0.6 in the five where those were compared, while another choice of orbitals often changes a share by 10 to 60% of itself."}, "notes": ["Our DFT code projects the states on free atoms' orbitals, made orthogonal by Löwdin's method, and our own script averages over energy, so counts and shares are approximate.", "A shell's centre is the mean energy of the middle 80% of its filled states, over all its element's atoms, and its marks are the means around their 10% and 90% points. Its count includes its share of the bonds, so a formally empty shell has one too.", "What a shell has below the lowest energy that is counted, as in the 2s bands of N, O and F, is left out, so its count can be short.", "In our tests against measurement (in arXiv:1505.05245 and arXiv:2007.11150), r²SCAN put the d states of Zn and Cd 1.6 to 3.2 eV too high.", "Energies are from the valence-band top, and states are counted down to −12 eV, or −17 for Zn 3d. A shell may have gaps between its marks, so its centre is a mean and needn't be a level. Weight in a distant band can pull a mark far out, and the centre too.", "The U lowers the filled states of the shell that it acts on and raises the empty ones, so these figures depend on its size.", "The shares of the highest filled and the lowest empty state are means over any states that are degenerate with them. Those within 0.3 eV can differ, since a flatter band nearby can outweigh that state.", "The remaining notes are on the crystal's structure and ground state.", "In our tests on oxides of divalent Mn or Ni, the gap in r²SCAN with a U was mostly too narrow, by up to 1.8 eV.", "r²SCAN+U can choose the wrong magnetic order, or give one to a crystal that really has none."], "caution": "Some of these results are doubtful; see the notes after them.", "structure": {"cell": {"a": 6.547, "b": 5.672, "c": 5.264}, "sites": [["Zn", "2a", 0, 0.1719, 0], ["Zn", "4b", 0.2494, 0.665, 0.0007], ["Mn", "2a", 0, 0.8353, 0.5005], ["O", "2a", 0, 0.1793, 0.6243], ["O", "2a", 0, 0.8371, 0.1067], ["O", "4b", 0.2434, 0.3379, 0.1253]], "relaxed_in": "r²SCAN+U (U = 1.7 eV on Mn)", "starting_structure": "a calculated one from the Alexandria database"}, "values": {"filled_shells": {"Zn 3d": {"electrons_per_atom": 9.9, "centre_eV": -5.3, "lower_mark_eV": -6.4, "upper_mark_eV": -3.0}, "Mn 3d": {"electrons_per_atom": 5.2, "centre_eV": -2.34, "lower_mark_eV": -4.9, "upper_mark_eV": -0.5}, "O 2p": {"electrons_per_atom": 5.4, "centre_eV": -3.74, "lower_mark_eV": -6.4, "upper_mark_eV": -1.2}}, "shares_within_0.3_eV_of_the_valence_band_top_percent": {"O 2p": 56, "Mn 3d": 33, "Zn 3d": 9, "the rest": 2}, "shares_within_0.3_eV_of_the_conduction_band_bottom_percent": {"O 2p": 11, "Mn 3d": 2, "Zn 3d": 1, "the rest": 87}, "shares_of_the_highest_filled_state_percent": {"O 2p": 58, "Mn 3d": 30, "Zn 3d": 10, "the rest": 2}, "shares_of_the_lowest_empty_state_percent": {"the rest": 100}, "other_spins_edge_below_the_valence_band_top_eV": 1.16, "other_spins_edge_above_the_conduction_band_bottom_eV": 0.37, "top_and_bottom_have_opposite_spins": false}, "ground_state": {"method": "r²SCAN+U", "program": "our DFT code", "energy_above_hull_meV_per_atom": 12, "magnetic_order": "ferromagnetic", "kind_of_order_is_decided_in_this_method": false}, "notes_on_the_results": {"notes": ["At the conduction-band bottom the band is so light that few k-points lie near it, so the shares within 0.3 eV of it may be off by 10 points.", "The rest of the states lies in shells that aren't named, such as most elements' outer s, or in no orbital, as between the atoms. At the conduction-band bottom it is so large that the named shells are a poor description. Most metals' empty p shells aren't projected on, so their neighbours' counts and shares take in part of that weight.", "The remaining notes are on the crystal's structure and ground state.", "The magnetic order is undecided, since the lowest states are too close to rank with confidence.", "The gap depends on the order: in r²SCAN+U and on the same k-points, another state, with opposed spins and no net moment, has a gap that is 0.39 eV wider."]}, "run_times": {"this_property": ["Our DFT code, r²SCAN+U single point with density of states (16 atoms, 150 k-points, 990-point k-mesh for the density of states, spin-polarised): 96 s on 16 vCPUs (AMD EPYC)."]}}